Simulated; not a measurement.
{"formula": "C9H11Cl2NO2", "space_group": "C2/m", "property": "refractive index and optical absorption", "method": {"name": "r²SCAN+rVV10 by independent particles, moved to HSE06's gap, without excitons, local fields, phonons or spin–orbit coupling", "program": "dft", "known_error": "In our tests on three crystals of molecules or rare-gas atoms the refractive index was 6 to 9% too high, partly because their relaxed cells are denser than the measured ones."}, "notes": ["Local fields, which are strong in a molecule or a molecular ion, would lower the index most along its bonds, and can halve the birefringence, though they hardly changed a carbonate's.", "The onsets rest on HSE06's gap, which is too narrow in such crystals, and leave out excitons, which lower a real edge and so take back much of that error, or reverse it. In our two tests, that gap lay 0.3 and 0.4 eV above the measured edge of absorption.", "Coordinates of k are in the reciprocal axes of the conventional cell.", "The remaining notes are on the crystal's structure and ground state.", "In a crystal of molecules, the gap in r²SCAN+rVV10 was typically 35 to 45% narrower than by G₀W₀ in our tests."], "values": {"refractive_index_at_long_wavelengths": 1.67, "electronic_permittivity": 2.8, "refractive_index_at_589_nm": 1.69, "refractive_index_at_589_nm_by_polarisation": {"along b": 1.62, "nearly perpendicular to the bc plane": 1.67, "at 10° from c": 1.78}, "birefringence_at_long_wavelengths": 0.15, "birefringence_at_589_nm": 0.16, "abbe_number": 59, "onset_of_direct_absorption_at_1_per_μm_eV": 6.27, "onset_above_band_gap_eV": 0.11, "onset_of_direct_absorption_at_10_per_μm_eV": 6.9, "direct_absorption_at_589_nm_per_μm": 0, "efficiency_of_an_ideal_solar_cell_0.5_μm_thick_by_direct_absorption_percent": 0.0}, "structure": {"cell": {"a": 12.607, "b": 8.686, "c": 8.846, "beta": 106.62}, "sites": [["C", "4i", 0.1622, 0, 0.0403], ["C", "4i", 0.2093, 0, 0.3203], ["C", "4i", 0.2884, 0, 0.0892], ["C", "8j", 0.0412, 0.3629, 0.7526], ["C", "8j", 0.1673, 0.3575, 0.807], ["C", "8j", 0.2187, 0.3572, 0.6672], ["H", "4i", 0.0412, 0, 0.1544], ["H", "8j", 0.0091, 0.3498, 0.8547], ["H", "8j", 0.0098, 0.2678, 0.6712], ["H", "8j", 0.1536, 0.3611, 0.5551], ["H", "8j", 0.1916, 0.2529, 0.8762], ["H", "8j", 0.2314, 0.246, 0.3291], ["O", "4i", 0.1029, 0, 0.9025], ["O", "4i", 0.5, 0, 0.3316], ["N", "4i", 0.1254, 0, 0.168], ["Cl", "4i", 0.1383, 0, 0.4704], ["Cl", "4i", 0.333, 0, 0.914]], "relaxed_in": "r²SCAN+rVV10", "starting_structure": "a measured one from the Crystallography Open Database"}, "ground_state": {"method": "r²SCAN+rVV10", "program": "dft", "energy_above_hull_meV_per_atom": 238, "magnetic_order": "none"}, "notes_on_the_results": {"notes": ["Every transition is moved up by 1.25 eV, which makes the least direct gap 6.17 eV, as in HSE06. That is also its band gap, to within 0.02 eV.", "The transition across r²SCAN+rVV10's least direct gap, at a point near k = (0.03, 0.56, −0.02), is weak: its Kane energy 2|p|²/m is 0.06 eV, as a mean over polarisations. The first transition at that point whose mean Kane energy is 1 eV or more lies 0.77 eV higher.", "Some polarisation reaches 1 per μm at 6.18 eV, and each has done so by 6.41 eV. But they don't all reach it at once until 6.61 eV.", "Up to 13 eV, the mean ε₂, smoothed by 0.1 eV, has peaks of 2.4 at 7.1 eV, 3.1 at 9.9 eV and 3.8 at 11.0 eV.", "The remaining notes are on the crystal's structure and ground state.", "Its volume ends 8% smaller and its cell's c ends 7% shorter than in the measured structure from which it began. The calculation leaves out thermal and zero-point expansion."]}, "run_times": {"this_property": ["HSE06 single point with band energies (50 atoms, 18 k-points, bands at 7 k-points): 29 s on 16 vCPUs (AMD EPYC).", "r²SCAN+rVV10 single point with independent-particle optics (50 atoms, 48 k-points, 194 bands, k·p interpolation between the k-points): 69 s on 16 vCPUs (AMD EPYC).", "r²SCAN+rVV10 single point with independent-particle optics (50 atoms, 48 k-points, 1 k-point for the optics, 80 empty bands): 22 s on 16 vCPUs (AMD EPYC).", "Together these used 32 vCPU-minutes."]}}